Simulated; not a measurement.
{"series": "The residual resistivity of carbides with vacancies on sites of the other element, about 12 for each 100 of all the crystal's sites", "what_changes": "the host", "about": "These values are gathered from the members' own records, and the series may have further members that aren't given here. A pair of members is compared in the methods that have both. The methods disagree on it if two put it in opposite orders, each by more than any stated margin, and it's otherwise too close to tell if one is within that margin. Signs are counted likewise. A percentage is null where the mean size is within the margin. Agreement between methods doesn't show that they're right.", "quantities": [{"quantity": "the residual resistivity, in µΩ·cm", "methods_and_checks": ["The Kubo–Greenwood formula on plane-wave DFT in VASP, with our own extrapolation from an added scattering rate η to none, in three random supercells of about 200 sites, with their atoms at rest after relaxations by a learned potential and then PBEsol. The cells' scatter leaves a value unsure by several per cent or more, in all the methods alike, so close members' order is unsure. We didn't calculate whether a crystal would hold so much disorder. We compared about 680 of our results with about 3 defects for each 100 sites, in PBEsol, with the dilute limit by another method and program, which they needn't match exactly. In hosts with ample carriers, about 530 defects with no spin gave a median of 0.99 times that limit, with four fifths between 0.78 and 1.22 times, and all between 0.3 and 2.5. Another 70 weak scatterers, whose limit is under 5 µΩ·cm, gave 0.8 to 2.3 times, and 34 that were run with spin 0.2 to 1.9. In semimetals and other hosts with few carriers, 46 gave 0.1 to 3.3 times. That leaves out the cases that we call unresolved and ten whose guests lay in another place, and no larger amount was compared. The functionals share these errors, so their spread is no bound on them. This method narrowly passed its lab check on crystals. r²SCAN (or PBEsol, for three with moments) was off by a factor of 1.32 on average, where our limit for passing is 1.35, against the measured residual resistivities of 21 crystals with 2 to 26% of vacancies or solutes. It gave 0.6 to 1.3 times the measured value, but 3.5 times for one nitride whose perfect crystal is unstable. It put in the right order all ten pairs that differ only in amount, and whose measured values differ by over 20%. None had interstitials or exchanged atoms, and none was of NiAl, TiN, Ru, Mo, Rh or Ir."], "members": [{"member": "TaC (rock salt), with 12.0 for each 100 of all its sites, which is 24% of its Ta sites", "note": "Up to 12 of a cell's light atoms ended within 1.6 Å of another, and so are bonded to each other.", "r²SCAN": 191.0, "PBEsol": 182.0, "LDA": 183.0}, {"member": "TiC (rock salt), with 12.0 for each 100 of all its sites, which is 24% of its Ti sites", "note": "In the relaxation up to 18 of a cell's atoms on sites moved by over 0.6 Å, so many of its defects may have changed their form, and the name says only how they began. Up to 36 of a cell's light atoms ended within 1.6 Å of another, and so are bonded to each other. A relaxation stopped early, with forces of up to 0.18 eV/Å and pressures of up to 0.0 GPa.", "r²SCAN": 283.0, "PBEsol": 259.0, "LDA": 259.0}, {"member": "WC (WC type), with 11.8 for each 100 of all its sites, which is 24% of its W sites", "note": "Up to 17 of a cell's light atoms ended within 1.6 Å of another, and so are bonded to each other. A relaxation stopped early, with forces of up to 1.73 eV/Å and pressures of up to 1.1 GPa.", "r²SCAN": 291.0, "PBEsol": 273.0, "LDA": 272.0}], "agreement": {"margin": 2.0, "all methods": {"on_each_member's_sign": {"agree": 3, "disagree": 0}, "on_each_pair's_order": {"agree": 3, "disagree": 0}}, "PBEsol against r²SCAN": {"on_each_member's_sign": {"agree": 3, "disagree": 0}, "on_each_pair's_order": {"agree": 3, "disagree": 0}, "mean_difference": -17.0, "mean_absolute_difference_as_percent_of_the_mean_size": 6.7, "mean_absolute_difference_in_changes_between_members_as_percent_of_their_mean_size": 15.0}, "LDA against r²SCAN": {"on_each_member's_sign": {"agree": 3, "disagree": 0}, "on_each_pair's_order": {"agree": 3, "disagree": 0}, "mean_difference": -17.0, "mean_absolute_difference_as_percent_of_the_mean_size": 6.7, "mean_absolute_difference_in_changes_between_members_as_percent_of_their_mean_size": 16.0}}}]}